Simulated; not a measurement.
{"formula": "SrIr2In8", "space_group": "Pbam", "property": "electric field gradients and quadrupole couplings", "method": {"name": "r²SCAN", "program": "dft", "known_error": "These runs use's own PAW data, which differ from the ground state's."}, "notes": ["The gradients are for atoms at rest. Vzz is the tensor's principal value of largest size. A coupling is the size of eQVzz/h, for the isotope's tabulated quadrupole moment Q (Stone, IAEA, INDC(NDS)-0833, 2021). A site's number counts its element's sites in the structure's order.", "Spin–orbit coupling is left out, which can move the gradients at and beside Ir and In. In our tests it moved some heavy elements' by next to nothing, and Bi's in Bi₂Se₃ by over half."], "caution": "Some of these results are doubtful; see the notes after them.", "values": {"sites": {"Sr": {"Vzz_1e21_V_per_m2": -2.96, "asymmetry": 0.62, "isotope": "87Sr", "quadrupole_coupling_size_MHz": 21.8, "highest_NQR_line_MHz": 3.52}, "Ir1": {"Vzz_1e21_V_per_m2": -1.71, "asymmetry": 0.32, "Vzz_axis": "along c", "isotope": "191Ir", "quadrupole_coupling_size_MHz": 33.7, "highest_NQR_line_MHz": 17.2}, "Ir2": {"Vzz_1e21_V_per_m2": -5.72, "asymmetry": 0.55, "Vzz_axis": "along c", "isotope": "191Ir", "quadrupole_coupling_size_MHz": 113, "highest_NQR_line_MHz": 59.2}, "In1": {"Vzz_1e21_V_per_m2": -25.9, "asymmetry": 0.12, "isotope": "115In", "quadrupole_coupling_size_MHz": 483, "highest_NQR_line_MHz": 80.4}, "In2": {"Vzz_1e21_V_per_m2": 24.5, "asymmetry": 0.57, "isotope": "115In", "quadrupole_coupling_size_MHz": 457, "highest_NQR_line_MHz": 74.2}, "In3": {"Vzz_1e21_V_per_m2": -26.8, "asymmetry": 0.06, "isotope": "115In", "quadrupole_coupling_size_MHz": 500, "highest_NQR_line_MHz": 83.4}, "In4": {"Vzz_1e21_V_per_m2": -23.3, "asymmetry": 0.61, "isotope": "115In", "quadrupole_coupling_size_MHz": 435, "highest_NQR_line_MHz": 70.3}, "In5": {"Vzz_1e21_V_per_m2": 3.9, "asymmetry": 0.28, "isotope": "115In", "quadrupole_coupling_size_MHz": 72.7, "highest_NQR_line_MHz": 12.0}, "In6": {"Vzz_1e21_V_per_m2": 5.44, "asymmetry": 0.23, "isotope": "115In", "quadrupole_coupling_size_MHz": 102, "highest_NQR_line_MHz": 16.9}, "In7": {"Vzz_1e21_V_per_m2": 4.39, "asymmetry": 0.79, "isotope": "115In", "quadrupole_coupling_size_MHz": 81.9, "highest_NQR_line_MHz": 12.9}, "In8": {"Vzz_1e21_V_per_m2": 12.3, "asymmetry": 0.04, "isotope": "115In", "quadrupole_coupling_size_MHz": 230, "highest_NQR_line_MHz": 38.4}, "In9": {"Vzz_1e21_V_per_m2": 12.8, "asymmetry": 0.07, "isotope": "115In", "quadrupole_coupling_size_MHz": 239, "highest_NQR_line_MHz": 39.8}}}, "structure": {"cell": {"a": 13.941, "b": 16.238, "c": 4.429}, "sites": [["Sr", "4g", 0.1569, 0.1808, 0], ["Ir", "4g", 0.0344, 0.5964, 0], ["Ir", "4g", 0.1542, 0.9039, 0], ["In", "2a", 0, 0, 0], ["In", "2d", 0, 0.5, 0.5], ["In", "4g", 0.1015, 0.747, 0], ["In", "4g", 0.1594, 0.4564, 0], ["In", "4h", 0.0209, 0.8665, 0.5], ["In", "4h", 0.0504, 0.3168, 0.5], ["In", "4h", 0.1666, 0.6219, 0.5], ["In", "4h", 0.1698, 0.0112, 0.5], ["In", "4h", 0.2401, 0.8232, 0.5]], "relaxed_in": "r²SCAN", "starting_structure": "a calculated one from the Materials Project"}, "ground_state": {"method": "r²SCAN", "program": "dft", "energy_above_hull_meV_per_atom": 0, "magnetic_order": "none"}, "notes_on_the_results": {"notes": ["At Ir1, a coarser mesh of k-points changes the gradient by 16%.", "At Ir2, a coarser mesh of k-points changes the gradient by 7%.", "By Löwdin's projections in the DFT code, Ir1's d orbitals hold 8.24 electrons, and dxy + dx²−y² − (dxz + dyz)/2 − dz² is +0.02, with z along the axis of Vzz; Ir2's d orbitals hold 8.21 electrons, and dxy + dx²−y² − (dxz + dyz)/2 − dz² is −0.05, with z along the axis of Vzz. These counts move charge from anions to cations, so they compare only between sites with like neighbours, and to about 0.03 electron. A positive imbalance makes Vzz more positive, but uneven p orbitals, which aren't counted, often outweigh it.", "The gradient at Ir1 and Ir2 is less sure than the known error says.", "At Sr, In1, In2, In3, In4, In5, In6, In7, In8 and In9, a coarser mesh of k-points may change the gradient by up to a quarter, or by 0.04 × 10²¹ V/m² where it is small."]}, "run_times": {"this_property": ["r²SCAN single point with electric field gradients (44 atoms, 108 k-points): 2.0 min on 16 vCPUs (Intel Xeon).", "r²SCAN single point with electric field gradients on a coarser k-mesh as a check (44 atoms, 56 k-points): 3.7 min on 4 vCPUs (Intel Xeon).", "r²SCAN single point (44 atoms, 108 k-points): 1.9 min on 16 vCPUs (AMD EPYC).", "Together these used 77 vCPU-minutes."]}}